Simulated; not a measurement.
{"formula": "Mn2NiRhN", "space_group": "P4/mmm", "property": "magnetic ground state among collinear orders", "method": {"name": "r²SCAN", "program": "dft", "known_error": "On metals of V to Ni other than oxides and halides in our tests, it told rightly whether a magnet has a net moment or is an antiferromagnet in 82 of 96, made strong magnets' net moments 14% too large on average, and gave moments to 13 of 22 that have no magnetic order. Its competing phases and elements may have used any of our builds. Put on one zero, their energies agreed within 0.13 meV per atom in nine of ten, but about one magnetic run in fifty ended in another state."}, "notes": ["The moments are spins alone, and a site's is that within a sphere whose radius is about 0.4 of its atom's shortest bond.", "Plain r²SCAN's moments in the antiferromagnetic metals that we tested were about right where the measured ones are large, but 1 to 2 μB too high where those are about 2 μB or less. Plain r²SCAN also gives moments, small or large, to many metals that have no magnetic order.", "r²SCAN's large moments on Mn made several metals' volumes over 5% too large in our tests."], "caution": "Some of these results are doubtful; see the notes after them.", "values": {"magnetic_order": "antiferromagnetic", "kind_of_order_is_decided_in_this_method": true, "net_moment_μB_per_formula_unit": 0.0, "site_moments_μB": {"Mn": [3.12, -3.12]}, "list_of_orders": [{"order": "the ground state's order (spins opposed in all of the Mn–Mn pairs at 2.83 Å, all at 3.69 Å and none of the bridged Mn–Mn pairs at 4.01 Å)", "energy_meV_per_magnetic_atom": -67}, {"order": "spins opposed in half of the Mn–Mn pairs at 2.83 Å, none at 3.69 Å and none of the bridged Mn–Mn pairs at 4.01 Å", "energy_meV_per_magnetic_atom": -47}, {"order": "spins opposed in all of the Mn–Mn pairs at 2.83 Å, half at 3.69 Å and none of the bridged Mn–Mn pairs at 4.01 Å", "energy_meV_per_magnetic_atom": -47}, {"order": "spins opposed in half of the Mn–Mn pairs at 2.83 Å, none at 3.69 Å and all of the bridged Mn–Mn pairs at 4.01 Å", "energy_meV_per_magnetic_atom": -33}, {"order": "parallel spins", "energy_meV_per_magnetic_atom": 0}]}, "structure": {"cell": {"a": 3.917, "c": 3.76}, "sites": [["Mn", "2e", 0, 0.5, 0.5], ["Ni", "1a", 0, 0, 0], ["Rh", "1c", 0.5, 0.5, 0], ["N", "1b", 0, 0, 0.5]], "relaxed_in": "r²SCAN", "starting_structure": "a calculated one from the Alexandria database"}, "ground_state": {"method": "r²SCAN", "program": "dft", "energy_above_hull_meV_per_atom": 30}, "notes_on_the_results": {"notes": ["By their coarse meshes of k-points, the list's energies can be several meV off.", "Spins are opposed in all of the Mn–Mn pairs at 2.77 Å and in all at 3.76 Å. The pairs that N bridges at over 140° are Mn–N–Mn at 3.92 Å (180°), all parallel.", "This is the lowest state found from ten collinear starts. The list's distances and energies, per Mn, are from rougher runs with fewer k-points, on the structure relaxed from parallel spins. With the two compared states relaxed and with the full k-points, this state lies 98 meV per Mn below parallel spins. The list leaves out further states, from −22 up."]}}